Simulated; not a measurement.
{"formula": "Hf2Ni", "space_group": "C2/m", "property": "orbital make-up of the electronic states", "method": {"name": "r²SCAN, with Löwdin's projections of the states", "program": "our DFT code", "known_error": "In our tests on 61 crystals, our DFT code and VASP agreed within 0.05 eV on a centre and 1 point on a share nine times in ten, but another choice of orbitals often changes a share by 10 to 60% of itself, and typically moves a centre by 0.1 eV, or by 0.3 for an early metal's d and 0.7 for a metal's p."}, "notes": ["Our DFT code projects the states on free atoms' orbitals, made orthogonal by Löwdin's method, and our own script averages over energy, so counts and shares are approximate.", "A shell's centre is the mean energy of the middle 80% of its filled states, over all its element's atoms, and its marks are the means around their 10% and 90% points. Its count includes its share of the bonds, so a formally empty shell has one too.", "Energies are from the Fermi level, and states are counted down to −12 eV, or −17 for Hf 5d. A shell may have gaps between its marks, so its centre is a mean and needn't be a level. Weight in a distant band can pull a mark far out, and the centre too.", "Densities of states are of both spins, and are converged to about 5%, except beside narrow peaks and in dips. Those at the Fermi level are averaged over about 0.1 eV, so beside a steep edge they take in its tail.", "The rest of the states lies in shells that aren't named, such as most elements' outer s, or in no orbital, as between the atoms. Most metals' empty p shells aren't projected on, so their neighbours' counts and shares take in part of that weight.", "These states are calculated without spin–orbit coupling, which would split Hf 5d."], "caution": "The crystal's structure or ground state is in some doubt; see the notes after the results.", "structure": {"cell": {"a": 10.654, "b": 3.207, "c": 7.705, "beta": 124.18}, "sites": [["Hf", "4i", 0.0814, 0, 0.3603], ["Hf", "4i", 0.3408, 0, 0.9326], ["Ni", "4i", 0.3658, 0, 0.3365]], "relaxed_in": "r²SCAN", "starting_structure": "a calculated one from the Alexandria database"}, "values": {"filled_shells": {"Hf 5d": {"electrons_per_atom": 3.1, "centre_eV": -1.94, "lower_mark_eV": -4.0, "upper_mark_eV": -0.3}, "Ni 3d": {"electrons_per_atom": 8.8, "centre_eV": -2.5, "lower_mark_eV": -3.5, "upper_mark_eV": -1.3}}, "states_at_the_fermi_level_per_eV_per_atom": 0.86, "mean_states_per_eV_per_atom_in_ranges_from_the_fermi_level": {"−1.5 to 0 eV": 0.98, "−0.3 to 0 eV": 0.91, "0 to 0.3 eV": 0.86, "0 to 1.5 eV": 0.86}, "shares_at_the_fermi_level_percent": {"Hf 5d": 66, "Ni 3d": 15, "the rest": 19}, "states_at_the_fermi_level_per_eV_per_atom_of_its_element": {"Hf 5d": 0.85, "Ni 3d": 0.39}}, "ground_state": {"method": "r²SCAN", "program": "our DFT code", "energy_above_hull_meV_per_atom": 28, "magnetic_order": "none"}, "notes_on_the_results": {"notes": ["Within 1.5 eV of the Fermi level the density of states, per eV and atom and averaged over about 0.1 eV, is highest (1.14) at −0.55 eV. Within 1.5 eV of the Fermi level it is lowest (0.64) at +0.55 eV.", "The remaining notes are on the crystal's structure and ground state.", "Another structure of this formula, a measured one (COD 1524523) in space group I4/mcm, lies 15 meV per atom below the crystal."]}, "run_times": {"this_property": ["Our DFT code, r²SCAN single point with density of states (6 atoms, 12×12×12 k-mesh, 22×22×22 k-mesh for the density of states): 2.5 min on 16 vCPUs (Intel Xeon)."]}}